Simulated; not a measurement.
{"formula": "Cs2EuCl5", "space_group": "Pnma", "property": "orbital make-up of the electronic states", "method": {"name": "r²SCAN+rVV10, with Löwdin's projections of the states", "program": "our DFT code", "known_error": "In our tests on 61 crystals, our DFT code and VASP agreed within 0.05 eV on a centre and 1 point on a share nine times in ten, but another choice of orbitals often changes a share by 10 to 60% of itself, and typically moves a centre by 0.1 eV, or by 0.3 for an early metal's d and 0.7 for a metal's p."}, "notes": ["Our DFT code projects the states on free atoms' orbitals, made orthogonal by Löwdin's method, and our own script averages over energy, so counts and shares are approximate.", "A shell's centre is the mean energy of the middle 80% of its filled states, over all its element's atoms, and its marks are the means around their 10% and 90% points. Its count includes its share of the bonds, so a formally empty shell has one too.", "Energies are from the valence-band top, and states are counted down to −12 eV, or −17 for Cs 5p, Eu 5d and Cl 3p. A shell may have gaps between its marks, so its centre is a mean and needn't be a level. Weight in a distant band can pull a mark far out, and the centre too.", "The shares of the highest filled and the lowest empty state are means over any states that are degenerate with them. Those within 0.3 eV can differ, since a flatter band nearby can outweigh that state.", "The rest of the states lies in shells that aren't named, such as most elements' outer s, or in no orbital, as between the atoms. Most metals' empty p shells aren't projected on, so their neighbours' counts and shares take in part of that weight.", "The empty d shell of Cs isn't projected on, so the other atoms' shares take in part of that weight.", "The d shell of Eu is wide enough to take in part of the neighbours' states, so its weight in the filled states can be too high.", "These states are calculated without spin–orbit coupling, which would split Cs 5p and Eu 4f.", "The remaining notes are on the crystal's structure and ground state.", "r²SCAN puts Eu's filled 4f levels too high, which narrows the gap of a compound of divalent Eu or closes it, and its volume can be 5% too small. It also binds trivalent Eu too weakly, by about 0.6 eV for each Eu atom beyond its usual error, in our test against measurement.", "Beside the open 4f shell of trivalent Ce, Eu or Yb, the gap in r²SCAN+rVV10 usually opens at the 4f levels, and was 4 to 8 times too narrow in our tests on five oxides.", "r²SCAN+rVV10 can choose the wrong magnetic order, or give one to a crystal that really has none."], "caution": "The crystal's structure or ground state is in some doubt; see the notes after the results.", "structure": {"cell": {"a": 9.359, "b": 7.541, "c": 15.245}, "sites": [["Cs", "4c", 0.0312, 0.25, 0.2076], ["Cs", "4c", 0.3279, 0.25, 0.9187], ["Eu", "4c", 0.3134, 0.25, 0.5676], ["Cl", "4a", 0, 0, 0], ["Cl", "4c", 0.2038, 0.25, 0.4058], ["Cl", "4c", 0.4766, 0.25, 0.7083], ["Cl", "8d", 0.1538, 0.5142, 0.6222]], "relaxed_in": "r²SCAN+rVV10", "starting_structure": "a calculated one from the Materials Project"}, "values": {"filled_shells": {"Cs 5p": {"electrons_per_atom": 6.0, "centre_eV": -6.13, "lower_mark_eV": -6.2, "upper_mark_eV": -6.0}, "Eu 5d": {"electrons_per_atom": 1.8, "centre_eV": null, "lower_mark_eV": null, "upper_mark_eV": -1.1}, "Eu 4f": {"electrons_per_atom": 6.3, "centre_eV": -1.03, "lower_mark_eV": -1.7, "upper_mark_eV": -0.3}, "Cl 3p": {"electrons_per_atom": 5.5, "centre_eV": -1.24, "lower_mark_eV": -2.3, "upper_mark_eV": -0.5}}, "shares_within_0.3_eV_of_the_valence_band_top_percent": {"Cl 3p": 60, "Eu 4f": 38, "Eu 5d": 1, "the rest": 2}, "shares_within_0.3_eV_of_the_conduction_band_bottom_percent": {"Eu 4f": 77, "Cl 3p": 21, "the rest": 1}, "shares_of_the_highest_filled_state_percent": {"Cl 3p": 76, "Eu 4f": 23, "the rest": 1}, "shares_of_the_lowest_empty_state_percent": {"Eu 4f": 84, "Cl 3p": 15, "the rest": 1}, "other_spins_edge_below_the_valence_band_top_eV": 0.29, "other_spins_edge_above_the_conduction_band_bottom_eV": 4.0, "top_and_bottom_have_opposite_spins": false}, "ground_state": {"method": "r²SCAN+rVV10", "program": "our DFT code", "energy_above_hull_meV_per_atom": 12, "magnetic_order": "ferromagnetic", "kind_of_order_is_decided_in_this_method": false}, "notes_on_the_results": {"notes": ["Part of Eu 5d lies far down, among the s bands, which pull its lower mark down to −13.6 eV, and can pull its centre too, which comes out at −4.18 eV, so neither is given as a value.", "The highest energy at which Cs 5p holds most of the states is −5.97 eV, and the next band begins 2.95 eV above that.", "The remaining notes are on the crystal's structure and ground state.", "The crystal lies 12 meV per atom above another structure of this formula, one built by analogy with a form of Cs₂LaCl₅, in space group Pnma too but with its atoms arranged differently.", "Its Eu has a moment of about 6 μB, which marks it as trivalent, or nearly so. The real trivalent ion has no moment in its ground state, since its orbital moment, which is left out here, cancels its spin. r²SCAN+rVV10 also puts its one empty majority-spin 4f level at or just above the Fermi level, which closes any real gap or makes it far too narrow.", "The magnetic order is undecided, since the lowest states are too close to rank with confidence.", "The gap depends on the order: in r²SCAN+rVV10 and on the same k-points, another state, with opposed spins and no net moment, has a gap that is 0.06 eV wider."]}, "run_times": {"this_property": ["Our DFT code, r²SCAN+rVV10 single point with density of states (32 atoms, 36 k-points, 192-point k-mesh for the density of states, spin-polarised): 11 min on 16 vCPUs (Intel Xeon)."]}}